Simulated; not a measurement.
{"formula": "KAlSiO4", "space_group": "P31c", "property": "orbital make-up of the electronic states", "method": {"name": "r²SCAN, with Löwdin's projections of the states", "program": "our DFT code", "known_error": "In our tests on 61 crystals, our DFT code and VASP agreed within 0.05 eV on a centre and 1 point on a share nine times in ten, but another choice of orbitals often changes a share by 10 to 60% of itself, and typically moves a centre by 0.1 eV, or by 0.3 for an early metal's d and 0.7 for a metal's p."}, "notes": ["Our DFT code projects the states on free atoms' orbitals, made orthogonal by Löwdin's method, and our own script averages over energy, so counts and shares are approximate.", "A shell's centre is the mean energy of the middle 80% of its filled states, over all its element's atoms, and its marks are the means around their 10% and 90% points. Its count includes its share of the bonds, so a formally empty shell has one too.", "What a shell has below the lowest energy that is counted, as in the 2s bands of N, O and F, is left out, so its count can be short.", "Energies are from the valence-band top, and states are counted down to −12 eV, or −17 for K 3p. A shell may have gaps between its marks, so its centre is a mean and needn't be a level. Weight in a distant band can pull a mark far out, and the centre too.", "The shares of the highest filled and the lowest empty state are means over any states that are degenerate with them. Those within 0.3 eV can differ, since a flatter band nearby can outweigh that state.", "The remaining notes are on the crystal's structure and ground state.", "The gap in r²SCAN is typically 20 to 30% too narrow, by our tests."], "caution": "Some of these results are doubtful; see the notes after them.", "structure": {"cell": {"a": 5.147, "c": 8.774}, "sites": [["K", "2a", 0, 0, 0], ["Al", "2b", "1/3", "2/3", 0.1929], ["Si", "2b", "1/3", "2/3", 0.8107], ["O", "2b", "1/3", "2/3", 0.9951], ["O", "6c", 0.0149, 0.3909, 0.7526]], "relaxed_in": "r²SCAN", "starting_structure": "a measured one from the Crystallography Open Database"}, "values": {"filled_shells": {"K 3p": {"electrons_per_atom": 6.0, "centre_eV": -11.35, "lower_mark_eV": -11.4, "upper_mark_eV": -11.3}, "Al 3p": {"electrons_per_atom": 0.7, "centre_eV": -3.57, "lower_mark_eV": -6.1, "upper_mark_eV": -1.4}, "Si 3p": {"electrons_per_atom": 0.9, "centre_eV": -3.99, "lower_mark_eV": -5.3, "upper_mark_eV": -1.9}, "O 2p": {"electrons_per_atom": 5.2, "centre_eV": -2.36, "lower_mark_eV": -5.5, "upper_mark_eV": -0.5}}, "shares_within_0.3_eV_of_the_valence_band_top_percent": {"O 2p": 98, "the rest": 1}, "shares_within_0.3_eV_of_the_conduction_band_bottom_percent": {"O 2p": 2, "Al 3p": 1, "the rest": 96}, "shares_of_the_highest_filled_state_percent": {"O 2p": 99, "the rest": 1}, "shares_of_the_lowest_empty_state_percent": {"the rest": 99}}, "ground_state": {"method": "r²SCAN", "program": "our DFT code", "energy_above_hull_meV_per_atom": 0, "magnetic_order": "none"}, "notes_on_the_results": {"notes": ["The highest energy at which K 3p holds most of the states is −11.26 eV, and the next band begins 3.70 eV above that.", "The rest of the states lies in shells that aren't named, such as most elements' outer s, or in no orbital, as between the atoms. At the conduction-band bottom it is so large that the named shells are a poor description. Most metals' empty p shells aren't projected on, so their neighbours' counts and shares take in part of that weight."]}, "run_times": {"this_property": ["Our DFT code, r²SCAN single point with density of states (14 atoms, 108 k-points, 1,183-point k-mesh for the density of states): 16 s on 16 vCPUs (AMD EPYC)."]}}